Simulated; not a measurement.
{"material": "amorphous Nb₂O₅", "defect": "interstitial Na", "method": "These results are calculated by density functional theory, in the hybrid HSE06 unless a key names another functional. The film is modelled by 6 periodic cells, with no surface, which were chosen from 8 for a low energy and a wide gap. First the learned potential PET-MAD-S 1.6 quenched them from the melt at about 60 K/ps, with springs to keep hot anions from pairing. r²SCAN then aged each by keeping whichever of over 100 local disturbances lowered it, and r²SCAN+rVV10 relaxed it to zero stress. Plain r²SCAN then relaxed its atoms once more. Each site is a random hollow of a cell. The film only relaxes about the defect, and isn't melted or annealed with it, so an impurity that was there during growth may be bonded otherwise. The search can move the defect by a bond or more, and to another place at each charge. Our plane-wave PAW DFT code relaxed each charge at fixed volume and spin, first in r²SCAN (500 eV) from distorted starts and from the neighbouring charges' structures, and then in HSE06 (450 eV) from the best of those, at Γ. Spin–orbit coupling and zero-point motion are left out. Charged cells have Kumagai and Oba's correction, and vertical levels that of Gake et al., both in our own code, with the film's dielectric constants from perturbation theory in r²SCAN, at Γ in one to three of its cells.", "known_error": "In our tests, mostly on vacancies, H and main-group guests in oxides and nitrides, a site's thermodynamic level in HSE06 moved by 0.05 eV in VASP at the same structures (root mean square), by 0.2 in a cell four times as large, and by 0.2 with 60% more starts, which moved a mean of six sites by 0.1. Most hardly moved, and a few by 1 eV or more. Those starts moved HSE06's vertical levels by 0.4 eV, and formation energies in both HSE06 and r²SCAN by 0.2, apart from two sites in Si₃N₄. Where we compared them, HSE06's gaps of such cells lay from about 1.5 eV under measured ones (SiO₂ and AlN) to about 1 over (Nb₂O₅), so whether a level near an edge is in a real film's gap isn't settled.", "check_against_measurements": "In HSE06, eleven vertical levels in amorphous oxides were 0.9 eV from measured absorption, photoemission and detrapping energies (root mean square), which misses our bar of 0.6, though an absorption also has the attraction that these leave out. The error in a change was 1.2 eV, against 2.1 for predicting none. HSE06's thermodynamic levels in two silicate glasses failed against redox potentials in melts: under 80% of pairs were in order, and changes were worse than predicting none. A melt compensates each charge and these cells don't, and the errors follow the defect's charge, by about 1 eV for each unit.", "warnings": ["Some of these results are doubtful; see the notes after them."], "definitions": "A level is the Fermi level at which two relaxed charges are equal in energy, whatever barrier lies between them. A vertical level keeps the atoms of its first charge, and has no attraction between electron and hole. Each method's edges are its own highest filled and lowest empty levels of the same cell with nothing added. They can be tail states, and they and the film's own traps can lie on the miscoordinated atoms that a fast quench leaves. U is the level at which a charge gains an electron less that at which it loses one. It is given only at sites where every carrier is on or beside the defect, and the spin on the Na changes in both steps with no bond between anions made or broken, so its mean needn't be the difference of the mean levels. A carrier counts as spread if under about half of it lies in a sphere of 15 atoms' volume. So small a cell can't hold a shallow, hydrogen-like state. A state with no unpaired electron is spin-restricted. Each method has its own state of each charge, which is the lowest that it found, except that one with a spread carrier has to be 0.7 eV lower to count, and one with a carrier trapped elsewhere 0.5 eV. Charges that weren't tried can be lower, as the film itself can trap further carriers. A bond is any contact within 0.45 Å of the covalent radii's sum that no third atom bridges at over 80°. Formation energies have the Fermi level at the method's own valence edge, and exchange atoms with bcc Na. They leave out what the glass itself gained, where undoing the defect shows a gain. If the Na held all the change, its formal valence would be the charge. An atom's spin or share is that in its Voronoi cell.", "charges_tried": ["+1", "0"], "site": "5 of 6", "place_angstrom": [11.43, 2.17, 7.81], "the_host_cells_atoms_by_number_of_bonds_in_r2scan": {"Nb": {"4": 1, "5": 11, "6": 17, "7": 1}, "O": {"1": 2, "2": 53, "3": 20}}, "structure_before_relaxing_made_from_the_r2scan_host": {"lattice_angstrom": [[11.765, 0.346, 0.463], [0.338, 11.772, 0.193], [0.458, 0.195, 11.737]], "positions_angstrom": {"Nb1": [0.79, 10.2, 6.24], "Nb2": [12.47, 1.19, 11.89], "Nb3": [1.49, 6.69, 4.78], "Nb4": [5.29, 5.58, -1.07], "Nb5": [4.36, 4.09, 1.73], "Nb6": [7.55, 4.98, 6.65], "Nb7": [2.2, 2.2, 2.09], "Nb8": [11.24, 4.15, 4.34], "Nb9": [8.35, 6.76, 0.3], "Nb10": [4.8, 3.25, 8.21], "Nb11": [9.08, 1.04, 11.5], "Nb12": [4.01, 11.77, 6.88], "Nb13": [5.08, 6.5, 4.51], "Nb14": [8.34, 4.84, 3.07], "Nb15": [8.82, 11.55, 6.56], "Nb16": [6.08, 11.18, 3.95], "Nb17": [5.52, 1.91, 11.16], "Nb18": [8.27, 1.8, 3.25], "Nb19": [3.33, 7.57, 1.54], "Nb20": [2.2, 5.88, 8.24], "Nb21": [0.61, 7.03, 11.44], "Nb22": [7.99, 2.19, 8.16], "Nb23": [2.38, 4.13, 10.76], "Nb24": [0.87, 10.51, 2.73], "Nb25": [4.65, 8.54, 8.69], "Nb26": [7.08, 8.17, 2.81], "Nb27": [10.36, 7.91, 3.52], "Nb28": [7.58, 8.54, 6.24], "Nb29": [1.49, 10.06, 9.87], "Nb30": [3.66, 10.77, 0.98], "O31": [5.0, 7.68, 2.79], "O32": [10.03, 5.67, 3.71], "O33": [2.4, 11.08, 11.59], "O34": [6.15, 8.44, 7.46], "O35": [8.79, 1.87, 9.79], "O36": [7.27, 10.56, 5.39], "O37": [6.18, 8.22, 4.78], "O38": [1.01, 4.97, 4.19], "O39": [5.41, 7.64, 10.11], "O40": [1.24, 6.86, 9.46], "O41": [8.56, 4.01, 7.96], "O42": [12.62, 10.05, 8.58], "O43": [7.14, 1.39, 11.82], "O44": [10.91, 3.61, 5.91], "O45": [2.01, 7.26, 0.27], "O46": [4.13, 2.13, 1.07], "O47": [5.83, 4.9, 9.09], "O48": [11.71, 11.99, 1.97], "O49": [2.35, 9.48, 2.19], "O50": [8.15, 4.3, 5.12], "O51": [5.01, 11.99, 11.35], "O52": [-0.39, 7.15, 4.54], "O53": [7.17, 3.37, 2.74], "O54": [10.77, 10.81, 6.53], "O55": [2.12, 0.3, 1.94], "O56": [8.61, 5.14, 1.19], "O57": [8.76, 0.69, 4.69], "O58": [9.37, 1.28, 7.24], "O59": [3.56, 5.47, 10.35], "O60": [3.63, 4.52, 7.63], "O61": [12.64, 12.24, 10.32], "O62": [10.8, 1.99, 11.67], "O63": [3.57, 7.28, 7.94], "O64": [3.97, 2.9, 10.03], "O65": [6.37, 3.26, 7.07], "O66": [7.06, 0.58, 7.3], "O67": [2.55, 4.09, 1.18], "O68": [3.44, 6.8, 5.23], "O69": [3.22, 9.37, 9.68], "O70": [2.2, 11.53, 6.79], "O71": [5.84, 5.68, 6.0], "O72": [1.29, 6.07, 6.66], "O73": [4.59, 11.41, 5.15], "O74": [4.83, 11.02, 2.43], "O75": [0.92, 5.17, 11.52], "O76": [8.89, 7.62, 2.11], "O77": [12.29, 9.37, 11.46], "O78": [0.57, 2.5, 2.91], "O79": [7.6, 6.19, 10.76], "O80": [6.26, 2.19, 9.37], "O81": [4.62, 9.24, 12.29], "O82": [9.64, 3.17, 3.31], "O83": [1.54, 4.19, 9.13], "O84": [4.03, 1.69, 7.37], "O85": [4.74, 5.02, 3.33], "O86": [11.38, 7.35, 1.97], "O87": [6.39, 1.06, 3.55], "O88": [2.25, 7.05, 3.0], "O89": [1.86, 2.34, 11.74], "O90": [3.43, 2.86, 3.23], "O91": [4.37, 5.96, 0.87], "O92": [8.67, 0.84, 1.8], "O93": [1.03, 11.16, 4.41], "O94": [6.87, 7.86, 0.9], "O95": [7.15, 10.0, 2.79], "O96": [8.67, 8.35, 4.41], "O97": [5.46, 3.9, 0.05], "O98": [7.09, 6.17, 3.48], "O99": [10.44, 7.38, 11.3], "O100": [9.7, 11.16, 11.33], "O101": [4.34, -1.3, 7.75], "O102": [11.19, 9.64, 3.36], "O103": [1.41, 8.65, 5.49], "O104": [8.65, 9.69, 7.24], "O105": [8.22, 6.78, 6.69], "Na106": [11.43, 2.17, 7.81]}}, "gap_in_hse06_ev": 4.34, "gap_in_r2scan_ev": 3.25, "levels": [{"charges": "+1/0", "above_valence_edge_in_hse06_ev": 3.89, "below_conduction_edge_in_hse06_ev": 0.45, "above_valence_edge_in_r2scan_ev": 3.13, "notes_on_hse06": ["Here a carrier lies mainly on the film's atoms beyond the defect's first neighbours at charge 0, in a trap that the film has anyway or that the defect made."]}], "states_in_hse06": [{"charge": "+1", "unpaired_electrons": 0, "lowest_of_the_charges_tried_at_fermi_levels": "below 3.89 eV", "formation_energy_in_r2scan_ev": -5.45, "correction_included_in_hse06_ev": 0.2, "bonds_of_the_added_Na": "O at 2.26, O at 2.43, O at 2.53 Å", "unpaired_electrons_tried_in_either_method": [0], "starts": {"HSE06": 1, "r²SCAN": 7}, "largest_force_ev_per_angstrom": 0.014, "relaxed_positions_of_atoms_that_moved_over_0.15_angstrom": {"O42": [12.83, 10.13, 8.55], "O44": [11.07, 3.62, 5.98], "O70": [2.17, 11.67, 6.62], "O101": [4.16, -1.33, 7.66], "Na106": [10.95, 2.93, 8.13]}}, {"charge": "0", "unpaired_electrons": 1, "carriers": "some trapped elsewhere in the film", "lowest_of_the_charges_tried_at_fermi_levels": "above 3.89 eV", "formation_energy_in_r2scan_ev": -2.32, "bonds_of_the_added_Na": "O at 2.27, O at 2.38, O at 2.55 Å", "atoms_with_most_spin": [{"atom": "Nb5", "spin": 0.72, "from_the_added_atom_angstrom": 8.1, "bonds": "O at 1.91, O at 1.97, O at 2.02, O at 2.11, O at 2.17, O at 2.36 Å"}], "other_minima": [{"uncorrected_energy_over_this_in_hse06_ev": 0.13, "unpaired_electrons": 1}], "unpaired_electrons_tried_in_either_method": [1], "starts": {"HSE06": 3, "r²SCAN": 12}, "largest_force_ev_per_angstrom": 0.029, "relaxed_positions_of_atoms_that_moved_over_0.15_angstrom": {"Nb14": [8.47, 5.01, 3.08], "Nb18": [8.3, 1.95, 3.26], "O32": [10.17, 5.69, 3.81], "O34": [6.18, 8.59, 7.5], "O42": [12.81, 10.18, 8.51], "O44": [11.15, 3.53, 5.97], "O50": [8.25, 4.47, 5.17], "O53": [7.24, 3.49, 2.89], "O56": [8.61, 4.95, 1.16], "O62": [10.84, 2.03, 11.53], "O70": [2.19, 11.69, 6.57], "O76": [8.83, 7.14, 2.29], "O82": [9.7, 3.29, 3.39], "O85": [4.58, 5.04, 3.38], "O90": [3.4, 2.69, 3.38], "O92": [8.7, 1.1, 1.76], "O94": [7.03, 7.86, 0.93], "O101": [4.13, -1.32, 7.65], "Na106": [10.94, 2.87, 8.14]}}], "notes_on_the_results": {"warnings": ["A later check found that this learned potential's quench tends to leave Nb₂O₅ too open. We haven't tested how that affects the defects."]}}